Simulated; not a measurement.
{"formula": "LiAgSe", "space_group": "Pmn2_1", "property": "electric field gradients and quadrupole couplings", "method": {"name": "r²SCAN", "program": "dft", "known_error": "In our tests on 74 crystals, 83 quadrupole couplings of various elements lay typically 10% from the measured ones, and within 25% four times in five, though small ones can be far off."}, "notes": ["The gradients are for atoms at rest. Vzz is the tensor's principal value of largest size. A coupling is the size of eQVzz/h, for the isotope's tabulated quadrupole moment Q (Stone, IAEA, INDC(NDS)-0833, 2021).", "The remaining notes are on the crystal's structure and ground state.", "r²SCAN puts Cu's and Ag's filled d levels too high, so such a compound's gap is typically 0.6 to 1.1 eV too narrow, and can close."], "caution": "Some of these results are doubtful; see the notes after them.", "values": {"sites": {"Li": {"Vzz_1e21_V_per_m2": -0.046, "asymmetry": 0.27, "Vzz_axis": "at 19° to its shortest bond (to Se)", "isotope": "7Li", "quadrupole_coupling_size_MHz": 0.044, "highest_NQR_line_MHz": 0.022}, "Ag": {"Vzz_1e21_V_per_m2": 12.8, "asymmetry": 0.35}, "Se": {"Vzz_1e21_V_per_m2": 7.06, "asymmetry": 0.97}}}, "structure": {"cell": {"a": 4.246, "b": 6.325, "c": 4.491}, "sites": [["Li", "2a", 0, 0.0234, 0], ["Ag", "2a", 0, 0.5473, 0.1559], ["Se", "2a", 0, 0.2141, 0.4989]], "relaxed_in": "r²SCAN", "starting_structure": "a calculated one from the Open Quantum Materials Database"}, "ground_state": {"method": "r²SCAN", "program": "dft", "energy_above_hull_meV_per_atom": 21, "magnetic_order": "none"}, "notes_on_the_results": {"notes": ["Where the asymmetry is near 1, Vzz's sign and axis say little.", "The remaining notes are on the crystal's structure and ground state.", "The crystal's relaxation began in space group P2_1 with 6 atoms in the primitive cell, and ended within 0.03 Å of the higher symmetry of space group Pmn2_1."]}, "run_times": {"this_property": ["r²SCAN single point with electric field gradients (6 atoms, 300 k-points): 24 s on 4 vCPUs (Intel Xeon)."]}}